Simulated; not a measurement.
{"material": "amorphous SiO₂/largely crystalline HfO₂ with an oxide layer of 50% Dy and 50% Pr", "family": "dipole layers between amorphous silica and largely crystalline hafnia", "design": {"dopant": "Pr", "codopant": "Dy", "share": 50}, "added_cations_1e14_per_cm2": {"Dy": 3.63, "Pr": 3.63}, "method": "Learned potentials made this structure. NEP89 quenched the two films, and PET-MAD relaxed them, and then, with every mass set to 25 u, melted the middle of the stack at 5000 K, held it at 3200 K for 4.5 ps, cooled it to 1400 K in 9 ps and then to 100 K, and relaxed it. r²SCAN in our DFT code at 500 eV (PAW, Γ point, dipole correction) then relaxed it for up to 12 steps, towards 0.12 eV/Å. Atoms tagged 0 stayed where the potentials put them, and those tagged 2 moved as one body. The undoped stacks' and crystalline oxides' values were calculated beforehand in our DFT code, with the same PAW files. A threshold shift is the vacuum step of a blank, which is the same stack with a layer of HfO₂, less this stack's. The learned potential is poor for open 4f shells, so it melted Y in place of Dy, and only the DFT relaxation tells the two apart. There Dy is trivalent, with its 4f electrons held in the core, so their levels are left out of the gap. The learned potential is poor for open 4f shells, so it melted La in place of Pr, and only the DFT relaxation tells the two apart. There Pr is trivalent, with its 4f electrons held in the core, so their levels are left out of the gap.", "check_against_measurements": "This method missed its check: for six elements, differences between mean shifts were 0.32 V off, where 0.25 was allowed and predicting no change gives 0.44. That supports a large change's direction, and not its size. The other quantities are unchecked. Measured with Dy alone, in other stacks: about −0.25 V from a 1 nm cap, of which an unknown share reached the interface (Van Elshocht et al., Journal of Vacuum Science and Technology B 27, 209, 2009). No measured shift was compared for Pr.", "limits": "There is no silicon channel, gate metal or fixed charge, and the layer was put at the interface by hand. The potentials have no explicit long-range electrostatics. PET-MAD's energies favour large dipoles more than r²SCAN's do, so it probably exaggerates differences between layers. The slab's free faces can set its gap. The melt's height is fixed by an assumed volume for each oxide, which the added thickness mostly repeats.", "note": "This is one small glass. Its step scatters from glass to glass by 0.6 to 1.2 V, depending on the layer, so only the mean of many is a prediction. A state's shares are as our DFT code divides it among the atoms, and another division would give other shares.", "caution": "Some of these results are doubtful; see the notes after them.", "zero_of_the_shifts": "The blank only adds HfO₂ to HfO₂, which should shift nothing, yet its vacuum step lies 0.26 ± 0.05 V from that of the stack with no layer, for an unknown cause. So the zero of these shifts is unsure by about that much, and those from the blank were mostly more negative than the measured ones.", "threshold_shift_of_all_cells_V": {"mean": -0.549, "standard_error": 0.068, "cells": 128, "mean_from_the_stack_with_no_layer": -0.284}, "r2SCAN": {"vacuum_step_hafnia_less_silica_eV": -2.697, "slab_gap_eV": 3.38, "highest_filled_state_shares": {"O": 0.93, "Si": 0.05, "Hf": 0.0, "Dy": 0.0, "Pr": 0.02}, "lowest_empty_state_shares": {"O": 0.4, "Si": 0.0, "Hf": 0.59, "Dy": 0.0, "Pr": 0.01}, "threshold_shift_V": 1.057, "largest_force_left_eV_per_angstrom": 0.754, "dopants": {"Dy": {"effective_coordination_number": 4.92, "oxygen_bond_angstrom": 2.242, "share_of_its_oxygens_on_Si": 0.37, "share_of_its_oxygens_on_Hf": 0.68}, "Pr": {"effective_coordination_number": 5.36, "oxygen_bond_angstrom": 2.393, "share_of_its_oxygens_on_Si": 0.43, "share_of_its_oxygens_on_Hf": 0.57}}, "Si_O_Si_bridges": 41, "oxygens_on_one_Si": 14, "O_O_bonds": 0}, "HSE06_on_that_structure": {"vacuum_step_hafnia_less_silica_eV": -2.88, "slab_gap_eV": 4.422}, "structure_from_the_learned_potentials": {"cell_angstrom": [10.5, 10.5, 29.0], "elements": "O O Si O Si O Si O O O O Si O Si O O Si O O O O O O Si O O O O Si O O O Si Si Si O O Si O O Si O Si O O Si Si O O Si O Si Si O Si Si O O O O O O O O O O O Si O O Si Si O O Hf Hf O O O Hf Hf O O O O Hf Hf O Hf O Hf Hf O O O O O O O Hf Hf O O O O O O O O O Hf Hf O O O Hf Hf O O Hf O Hf O O O O Hf O Hf Hf O Hf Hf O O O O O Hf O Hf O O O Dy Pr Dy O O O O O Pr O Dy O O O Dy Pr O Pr O O", "tags": "00001100111011010101000000110000100001011011001110101111010001100100101011122122111212212221211121221111211112211212122221222111222112221212122111111111111111111111", "positions_angstrom": [[2.664, 7.051, 7.291], [5.564, 3.476, 7.762], [6.219, 0.589, 6.792], [2.446, 10.055, 8.702], [0.837, 4.624, 15.852], [5.75, 1.198, 10.363], [6.163, 3.412, 6.261], [1.375, 8.033, 5.258], [1.406, 8.735, 18.113], [6.667, 6.91, 9.864], [9.618, 8.758, 11.518], [8.824, 4.387, 7.08], [5.387, 6.044, 11.915], [5.172, 2.46, 11.259], [7.292, 1.156, 7.904], [0.134, 6.328, 12.003], [5.41, 6.345, 5.768], [4.07, 7.035, 9.674], [6.736, 7.254, 5.459], [8.048, 10.403, 10.162], [0.376, 8.959, 7.509], [8.032, 5.595, 7.76], [9.531, 3.603, 8.32], [0.558, 3.048, 8.342], [3.46, 4.846, 8.34], [6.916, 9.828, 6.058], [6.247, 3.046, 12.367], [3.865, 2.425, 12.236], [0.179, 8.973, 5.911], [4.008, 6.889, 5.074], [3.392, 2.081, 8.362], [5.607, 4.732, 5.444], [1.071, 5.259, 12.895], [7.649, 8.38, 6.25], [3.836, 6.4, 8.218], [9.908, 4.815, 5.939], [5.872, 1.86, 5.795], [4.58, 9.546, 14.792], [5.21, 6.528, 7.367], [1.028, 7.952, 9.898], [9.484, 10.284, 10.914], [7.77, 8.082, 7.86], [5.315, 7.121, 10.749], [9.22, 6.733, 9.809], [9.162, 8.438, 5.612], [3.307, 0.58, 7.74], [7.902, 6.812, 8.845], [0.203, 10.391, 9.808], [8.438, 2.369, 13.867], [0.934, 4.253, 5.834], [1.183, 5.492, 17.216], [4.21, 3.451, 8.626], [7.244, 1.206, 9.573], [3.678, 8.612, 13.779], [1.039, 9.29, 8.947], [4.173, 9.467, 12.403], [0.987, 2.714, 5.212], [4.704, 3.569, 10.162], [1.383, 4.032, 7.363], [1.86, 5.415, 5.2], [4.829, 0.07, 7.488], [1.04, 2.962, 9.849], [9.835, 0.993, 11.915], [2.594, 0.757, 6.285], [7.766, 3.491, 6.28], [1.051, 5.624, 14.561], [0.278, 0.039, 5.404], [2.464, 6.873, 5.671], [5.136, 8.606, 11.437], [0.528, 1.597, 7.593], [10.28, 7.425, 10.84], [1.073, 1.298, 6.064], [2.162, 6.504, 19.762], [10.156, 3.585, 20.236], [3.735, 5.203, 19.797], [2.447, 8.725, 23.505], [0.977, 8.728, 22.112], [0.913, 0.563, 15.919], [8.948, 8.736, 21.905], [2.449, 1.723, 23.505], [5.642, 8.657, 19.592], [2.525, 0.079, 20.175], [9.211, 9.262, 17.724], [1.302, 10.476, 23.926], [5.181, 10.452, 13.503], [2.448, 5.221, 23.503], [10.365, 3.474, 22.39], [9.573, 1.545, 17.8], [7.702, 5.226, 23.489], [3.746, 6.974, 23.875], [5.111, 6.975, 22.4], [0.459, 10.49, 17.759], [3.745, 10.474, 23.88], [4.802, 3.457, 20.264], [1.7, 3.249, 15.782], [4.25, 2.05, 18.027], [8.948, 1.725, 21.907], [1.843, 1.459, 18.164], [0.98, 5.224, 22.106], [5.109, 10.475, 22.402], [0.505, 5.286, 19.277], [5.153, 10.487, 20.308], [5.669, 8.678, 15.561], [7.883, 0.104, 19.862], [3.694, 8.729, 21.919], [5.135, 6.724, 20.327], [3.942, 5.372, 17.828], [2.184, 3.837, 19.653], [2.994, 10.263, 11.741], [6.224, 8.726, 22.106], [5.112, 3.474, 22.399], [2.865, 1.662, 16.393], [9.216, 5.358, 18.282], [6.226, 1.723, 22.113], [0.479, 3.755, 12.742], [10.367, 6.975, 22.388], [8.997, 8.845, 19.709], [8.999, 6.978, 23.857], [6.555, 10.473, 23.924], [7.701, 8.726, 23.491], [8.952, 5.227, 21.904], [2.284, 8.692, 19.894], [1.301, 3.475, 23.926], [8.997, 10.478, 23.868], [3.698, 1.722, 21.919], [10.393, 10.423, 20.088], [7.466, 9.112, 16.46], [4.307, 5.584, 15.226], [7.703, 1.724, 23.495], [10.363, 10.478, 22.392], [3.746, 3.471, 23.875], [3.08, 1.977, 19.75], [9.165, 1.789, 19.751], [6.226, 5.226, 22.105], [6.556, 3.479, 23.92], [1.304, 6.972, 23.921], [10.196, 7.066, 20.223], [8.996, 3.477, 23.86], [8.158, 5.347, 16.515], [3.698, 5.221, 21.919], [5.1, 4.328, 16.459], [0.98, 1.726, 22.11], [6.557, 6.977, 23.919], [7.541, 2.829, 19.393], [4.387, 4.699, 13.112], [3.007, 7.142, 16.732], [9.623, 1.887, 15.533], [9.765, 4.159, 15.857], [8.068, 7.215, 16.009], [3.675, 10.403, 15.817], [3.881, 8.357, 18.707], [6.274, 9.66, 17.963], [7.457, 5.206, 19.85], [7.417, 7.677, 19.506], [6.43, 1.896, 14.329], [7.93, 2.538, 10.081], [7.721, 0.424, 15.652], [2.569, 5.368, 12.418], [6.194, 1.233, 18.893], [1.688, 1.669, 11.54], [6.868, 4.01, 15.483], [8.778, 3.377, 11.882], [6.565, 5.158, 17.724], [4.496, 2.645, 15.453]]}, "structure_after_r2SCAN": {"cell_angstrom": [10.5, 10.5, 29.0], "elements": "O O Si O Si O Si O O O O Si O Si O O Si O O O O O O Si O O O O Si O O O Si Si Si O O Si O O Si O Si O O Si Si O O Si O Si Si O Si Si O O O O O O O O O O O Si O O Si Si O O Hf Hf O O O Hf Hf O O O O Hf Hf O Hf O Hf Hf O O O O O O O Hf Hf O O O O O O O O O Hf Hf O O O Hf Hf O O Hf O Hf O O O O Hf O Hf Hf O Hf Hf O O O O O Hf O Hf O O O Dy Pr Dy O O O O O Pr O Dy O O O Dy Pr O Pr O O", "tags": "00001100111011010101000000110000100001011011001110101111010001100100101011122122111212212221211121221111211112211212122221222111222112221212122111111111111111111111", "positions_angstrom": [[2.664, 7.051, 7.291], [5.564, 3.476, 7.762], [6.219, 0.589, 6.792], [2.446, 10.055, 8.702], [0.25, 4.037, 15.506], [5.78, 1.201, 10.292], [6.163, 3.412, 6.261], [1.375, 8.033, 5.258], [0.684, 7.967, 17.812], [6.664, 6.929, 9.828], [9.624, 8.721, 11.538], [8.824, 4.387, 7.08], [5.339, 6.289, 11.918], [5.178, 2.411, 11.188], [7.292, 1.156, 7.904], [0.228, 6.356, 11.987], [5.41, 6.345, 5.768], [4.031, 7.047, 9.66], [6.736, 7.254, 5.459], [8.057, 10.413, 10.241], [0.376, 8.959, 7.509], [8.032, 5.595, 7.76], [9.531, 3.603, 8.32], [0.558, 3.048, 8.342], [3.46, 4.846, 8.34], [6.916, 9.828, 6.058], [6.19, 3.125, 12.267], [4.005, 2.169, 12.294], [0.179, 8.973, 5.911], [4.008, 6.889, 5.074], [3.392, 2.081, 8.362], [5.607, 4.732, 5.444], [0.932, 5.08, 12.757], [7.649, 8.38, 6.25], [3.836, 6.4, 8.218], [9.908, 4.815, 5.939], [5.872, 1.86, 5.795], [4.031, 9.03, 14.443], [5.21, 6.528, 7.367], [1.047, 7.97, 9.895], [9.519, 10.24, 10.934], [7.77, 8.082, 7.86], [5.31, 7.25, 10.658], [9.233, 6.742, 9.802], [9.162, 8.438, 5.612], [3.307, 0.58, 7.74], [7.926, 6.811, 8.831], [0.153, 10.39, 9.771], [7.867, 1.456, 13.81], [0.934, 4.253, 5.834], [0.506, 4.738, 16.966], [4.21, 3.451, 8.626], [7.291, 1.196, 9.55], [3.228, 8.321, 13.188], [1.038, 9.308, 8.94], [3.859, 9.4, 12.058], [0.987, 2.714, 5.212], [4.596, 3.562, 10.206], [1.383, 4.032, 7.363], [1.86, 5.415, 5.2], [4.829, 0.07, 7.488], [1.135, 2.97, 9.806], [9.917, 0.899, 11.992], [2.594, 0.757, 6.285], [7.766, 3.491, 6.28], [0.774, 5.228, 14.483], [0.278, 0.039, 5.404], [2.464, 6.873, 5.671], [5.073, 8.787, 11.174], [0.528, 1.597, 7.593], [10.306, 7.418, 10.812], [1.073, 1.298, 6.064], [1.442, 5.759, 19.426], [9.348, 2.833, 19.9], [2.996, 4.449, 19.468], [1.698, 7.987, 23.15], [0.227, 7.99, 21.756], [0.314, -0.162, 15.715], [8.198, 7.998, 21.549], [1.7, 0.985, 23.149], [4.97, 7.883, 19.304], [1.698, -0.655, 19.725], [8.566, 8.608, 17.374], [0.552, 9.738, 23.57], [4.683, 10.171, 13.398], [1.699, 4.483, 23.147], [9.615, 2.736, 22.034], [8.966, 0.854, 17.538], [6.952, 4.488, 23.134], [2.997, 6.235, 23.52], [4.362, 6.237, 22.044], [-0.13, 9.814, 17.579], [2.995, 9.736, 23.525], [4.114, 2.781, 19.935], [0.913, 2.542, 15.402], [3.58, 1.163, 17.769], [8.198, 0.987, 21.552], [1.151, 0.909, 17.841], [0.23, 4.485, 21.751], [4.359, 9.737, 22.046], [-0.208, 4.521, 18.998], [4.43, 9.745, 19.904], [5.154, 8.082, 15.044], [7.119, -0.68, 19.428], [2.944, 7.991, 21.564], [4.393, 5.958, 19.987], [3.194, 4.633, 17.5], [1.47, 3.077, 19.389], [2.741, 10.284, 11.426], [5.474, 7.988, 21.75], [4.363, 2.736, 22.044], [2.243, 1.004, 16.133], [8.524, 4.606, 17.955], [5.476, 0.985, 21.757], [0.168, 3.677, 12.563], [9.617, 6.237, 22.032], [8.289, 8.071, 19.319], [8.249, 6.24, 23.502], [5.806, 9.735, 23.568], [6.951, 7.988, 23.136], [8.202, 4.489, 21.549], [1.604, 7.912, 19.584], [0.552, 2.737, 23.57], [8.247, 9.74, 23.512], [2.948, 0.984, 21.563], [9.612, 9.691, 19.803], [6.838, 8.515, 16.066], [3.767, 5.276, 14.97], [6.953, 0.986, 23.14], [9.614, 9.74, 22.037], [2.996, 2.732, 23.52], [2.442, 1.206, 19.428], [8.316, 1.032, 19.415], [5.476, 4.488, 21.75], [5.807, 2.74, 23.565], [0.554, 6.234, 23.565], [9.507, 6.341, 19.883], [8.246, 2.739, 23.505], [7.54, 4.796, 16.171], [2.948, 4.483, 21.563], [4.46, 3.91, 16.118], [0.23, 0.988, 21.755], [5.808, 6.239, 23.563], [6.726, 2.028, 18.864], [4.466, 4.728, 12.882], [2.205, 6.482, 16.506], [9.204, 1.348, 15.398], [9.15, 3.703, 15.323], [7.54, 6.62, 15.635], [3.078, 9.74, 15.546], [3.177, 7.621, 18.416], [5.629, 8.584, 17.596], [6.691, 4.396, 19.501], [6.747, 6.857, 19.343], [5.762, 1.546, 14.08], [7.972, 2.534, 10.042], [6.626, 0.032, 15.87], [2.448, 4.884, 12.35], [5.57, 0.315, 18.11], [1.672, 1.83, 11.585], [6.198, 3.67, 15.003], [8.541, 2.861, 12.137], [5.913, 4.649, 17.368], [3.838, 2.129, 15.377]]}, "notes_on_the_results": {"known_limit": "Where our DFT code holds a lanthanide's 4f shell in the core, it uses pslibrary's PAW files with an added f projector. That projector was set by agreement with VASP, so a repeat in VASP isn't wholly independent. "}, "run_times": ["melt and quench of 2 cells with the learned potential PET-MAD, 64 runs (164 atoms): 3,172 to 6,674 s each on 4 vCPUs (AMD EPYC, Intel Xeon).", "r²SCAN relaxation in our DFT code, 128 runs (164 atoms): 151 to 1,107 s each on 16 vCPUs (AMD EPYC, Intel Xeon).", "HSE06 single point in our DFT code, 4 runs (164 atoms): 592 to 872 s each on 16 vCPUs (AMD EPYC, Intel Xeon)."]}